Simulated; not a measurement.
{"formula": "Cu2AuGa", "space_group": "P4/mmm", "property": "optical response and colour of a metal", "method": {"name": "r²SCAN", "program": "dft", "known_error": "In our tests on 21 metals, its reflectance near 633 nm missed the measured one by 4 percentage points in the median, but by 19 to 28 in copper, TiN and AuAl₂, and in an earlier test by 38 in VN."}, "notes": ["The spectrum is that of independent particles, without local fields or spin–orbit coupling. The free electrons' damping isn't calculated, but taken as 0.1 eV. The transitions between bands are smeared by 0.1 eV, and their lifetimes, which would smooth peaks and dips, are left out.", "A reflectance is a flat surface's at normal incidence, and the colour is that of its mirror reflection in daylight. They and ε are means over polarisations. The film is free-standing and has that mean ε, and the sunlight is AM1.5G. The sphere is far smaller than the wavelength, and a value for a range is a mean over photon energy.", "r²SCAN puts the filled d bands of Cu and Au too high, so any transitions from them begin too low, in a true metal by some tenths of an eV.", "The lowest plasmon is taken as the first energy at which ε₁ rises through zero with an ε₂ under 2, or under 5 if that zero is sharp. The strongest peak of energy loss can lie far higher. Over 8 eV ε₁ often grazes zero, so the plasmon can be many eV wide, and another zero could have counted. Its energy hasn't been tested against measurement."], "values": {"unscreened_plasma_energy_of_free_electrons_eV": 8.63, "least_unscreened_plasma_energy_over_polarisations_eV": 8.24, "polarisation_of_plasmon_and_onset": "none, as they are those of the mean ε", "lowest_plasmon_eV": 13.37, "interband_onset_eV": null, "reflectance_percent": {"450 nm": 56, "550 nm": 68, "633 nm": 70, "650 nm": 70}, "permittivity_at_633_nm": {"ε1": -12, "ε2": 14}, "interband_ε2": {"0.5 eV": 37, "0.75 eV": 15, "1 eV": 9.6, "1.25 eV": 7.9, "1.5 eV": 8.9, "2 eV": 13, "3 eV": 8.9, "5 eV": 5.9}, "plasmonic_quality_−ε1/ε2_at_633_nm": 0.91, "colour_CIELAB": {"L*": 86, "a*": -2, "b*": 10, "C*": 10}, "sunlight_absorbed_by_an_opaque_piece_percent": 23, "daylight_through_a_10_nm_film_percent": 31, "width_of_hyperbolic_range_eV": 0.0, "absorption_of_a_small_sphere_in_water_um2_per_um3": {"400 to 700 nm": 22, "700 to 1350 nm": 2.9}, "mean_interband_ε2_from_800_to_2500_nm": 14}, "structure": {"cell": {"a": 3.833, "c": 3.766}, "sites": [["Cu", "2e", 0, 0.5, 0.5], ["Au", "1a", 0, 0, 0], ["Ga", "1c", 0.5, 0.5, 0]], "relaxed_in": "r²SCAN", "starting_structure": "a calculated one from the Alexandria database"}, "ground_state": {"method": "r²SCAN", "program": "dft", "energy_above_hull_meV_per_atom": 31, "magnetic_order": "none"}, "notes_on_the_results": {"notes": ["The free electrons' plasma energy is 8.63 eV (8.8 across c and 8.2 along c). With the transitions between bands, the lowest plasmon lies at 13.37 eV, where the mean ε₁ rises through zero and ε₂, with the free electrons' part, is 1.8.", "Up to 8 eV, the mean ε₂ of the transitions between bands has a local peak of 13 at 1.9 eV. It is already over 1 at 0.3 eV, the lowest energy that is looked at, so no onset is given. A clear window, in which it stays under 1 just above the plasmon, is looked for only where the plasmon lies under 5 eV.", "At 633 nm, depending on the polarisation, it reflects 70% across c and 68% along c, a contrast of 2 points.", "The absorption of a small sphere of it in water has no strong, clear peak between 0.5 and 5 eV, but rises to 82 μm² per μm³ by 5 eV. The sphere's plasmon needs ε₁ near −3.5 and a small ε₂.", "The remaining notes are on the crystal's structure and ground state.", "Another structure of this formula, one from OQMD in space group Pmmn, lies 26 meV per atom below the crystal."]}, "run_times": {"this_property": ["r²SCAN single point with independent-particle optics (4 atoms, 1,024 k-points, 54 bands, k·p interpolation between the k-points): 47 s on 4 vCPUs (Intel Xeon)."]}}